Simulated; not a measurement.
{"material": "Re on AlN(0001)", "family": "contacts to nitride semiconductors", "design": {"semiconductor": "AlN", "face": "(0001)", "contact": "Re"}, "name": "Re on AlN(0001)", "semiconductor": "AlN", "semiconductor_face": "(0001)", "contact": "Re", "contact_structure": "hcp", "contact_space_group": "P6_3/mmc", "spin": "none, so any magnetic order is left out", "terminating_element": null, "segregated_element": null, "method": "Periodic cells of alternating semiconductor and contact, each with two interfaces and its own orientation of the contact, which takes the strain. The learned potential PET-MAD chose each cell's endings and arrangement. Our DFT code then relaxed all but the semiconductor's middle in r²SCAN (PAW, 480 eV). A barrier joins r²SCAN's Fermi level to the bulk's HSE06 band edges through the electrostatic potential in that middle, with spin–orbit coupling in the valence edge. It is the named face's, and the interface energy is the mean of that face's and the opposite one's. The interface energy is against the bulk semiconductor and the strained contact, whose strain energy is the learned potential's, at the chemical potentials given, which are in the middle of any range that is left free, and against the pure element for any added atoms. That with no reservoir has each cell at the potentials that favour it least, of those that the two crystals allow. A relaxation has settled once its forces are under 0.12 eV/Å and the next step promises under 0.03 eV, or once they are under 0.35 eV/Å and two steps have gained under 0.03 eV.", "check_against_measurements": {"summary": "This method failed its comparison with measurements on such contacts. Against published electron barriers of 13 contacts on GaN and AlN, it was 1.16 eV off (root mean square), though studies of n-type and p-type layers differ by more than that among themselves. Within one study, the difference between two contacts was 1.00 eV off, which is worse than the 0.42 eV of predicting none. AlGaN₂, BN, most compounds and interface energies are unchecked. That comparison came before the search was made to favour stoichiometric faces, and a rerun of most of its cases was still worse than predicting none. The calculated gaps of GaN and AlN are 3.15 and 5.61 eV, against a measured 3.43 (Liu et al., MRS Proceedings) and 6.02 (Physical Review B 82, 075208, 2010). So these values are this method's, and aren't known to be a real contact's.", "properties": {}}, "notes": ["on this polar face the barrier is rough, as the potential's slope in the semiconductor's middle is followed in a straight line to the face", "every interface is clean and at 0 K; the search lets the outer 3 to 4 Å of each crystal mix, which for a reactive metal can take up most or all of the contact, as that may be only 11 Å thick", "the search is short and can miss the lowest arrangement, and the barriers have no image lowering or band bending", "the k-mesh is shifted to leave out the zone's centre, so states at a band's very edge aren't sampled; a negative barrier means that the Fermi level lies in the band, and its size is rough", "VASP supplied the band edges' small steps from the k-mesh to the true extrema, and the spin–orbit shift", "in choosing the cells, any more or less N than a stoichiometric face has was priced at whichever end of the semiconductor's range of chemical potentials favours it least", "the search could add or remove outer atoms, so the element that meets the contact needn't be the one that usually ends this face"], "electron_barrier_eV": 2.94, "hole_barrier_eV": 2.67, "hse06_band_gap_eV": 5.61, "interface_energy_J_per_m2": 3.14, "interface_energy_with_no_reservoir_J_per_m2": 3.14, "values_are": "means over the cells", "cells_without_a_result": 0, "barrier_standard_error_eV": 0.16, "barrier_standard_error_is": "from the 0.27 eV by which such a contact's cells usually scatter", "chemical_potentials_against_the_elements_eV": {"Al": -1.63, "N": -1.63, "Re": 0.0}, "cells": [{"contact_face": "(0001)", "contact_strains_percent": [-0.7, -0.7], "area_angstrom2": 58.5, "formula": "Al63N63Re63", "electron_barrier_eV": 2.89, "hole_barrier_eV": 2.72, "interface_energy_J_per_m2": 3.13, "rough_electron_barrier_at_the_opposite_face_eV": 2.84, "k_mesh": [4, 4, 1], "largest_force_eV_per_angstrom": 0.166, "relaxation_settled": true, "thickest_mixed_layer_angstrom": 0.0, "contact_atoms": 63, "contact_atoms_over_3.6_angstrom_from_the_semiconductors": 45, "structure_from_the_learned_potential": {"lattice_angstrom": [[-1.553, 8.069, 0.0], [-6.212, -5.38, 0.0], [0.527, -0.293, 38.457]], "species": ["Re", "Re", "Re", "Re", "Re", "Re", "Re", "Re", "Re", "Re", "Re", "Re", "Re", "Re", "Re", "Re", "Re", "Re", "N", "N", "N", "N", "N", "N", "N", "Al", "Al", "Al", "Al", "Al", "Al", "Al", "N", "N", "N", "N", "N", "N", "N", "Al", "Al", "Al", "Al", "Al", "Al", "Al", "N", "N", "N", "N", "N", "N", "N", "Al", "Al", "Al", "Al", "Al", "Al", "Al", "N", "N", "N", "N", "N", "N", "N", "Al", "Al", "Al", "Al", "Al", "Al", "Al", "N", "N", "N", "N", "N", "N", "N", "Al", "Al", "Al", "Al", "Al", "Al", "Al", "N", "N", "N", "N", "N", "N", "N", "Al", "Al", "Al", "Al", "Al", "Al", "Al", "N", "N", "N", "N", "N", "N", "N", "Al", "Al", "Al", "Al", "Al", "Al", "Al", "N", "N", "N", "N", "N", "N", "N", "Al", "Al", "Al", "Al", "Al", "Al", "Al", "N", "N", "N", "N", "N", "N", "N", "Al", "Al", "Al", "Al", "Al", "Al", "Al", "Re", "Re", "Re", "Re", "Re", "Re", "Re", "Re", "Re", "Re", "Re", "Re", "Re", "Re", "Re", "Re", "Re", "Re", "Re", "Re", "Re", "Re", "Re", "Re", "Re", "Re", "Re", "Re", "Re", "Re", "Re", "Re", "Re", "Re", "Re", "Re", "Re", "Re", "Re", "Re", "Re", "Re", "Re", "Re", "Re"], "cartesian_positions_angstrom": [[-1.012, 2.406, -14.533], [-3.132, 0.603, -14.533], [-0.514, -0.33, -14.535], [-4.632, -3.889, -14.488], [-2.603, -2.116, -14.48], [-3.634, 3.306, -14.483], [-1.554, 5.079, -14.345], [-5.176, -1.199, -14.346], [-5.694, 1.492, -14.344], [-6.196, -4.339, -12.461], [-2.209, -0.537, -12.455], [-2.464, 2.176, -12.458], [-5.024, 2.959, -12.27], [-3.156, 4.92, -12.268], [-4.237, -2.512, -12.271], [-7.189, 1.22, -12.164], [-4.666, 0.229, -12.168], [-6.782, -1.462, -12.163], [-6.21, -0.004, -10.442], [-3.128, 0.009, -10.351], [-1.55, 8.035, -10.35], [-1.528, 2.7, -10.35], [-3.106, 5.341, -10.148], [-4.685, 2.704, -10.149], [-4.628, -2.68, -10.149], [-1.563, -0.923, -9.692], [-6.187, -3.592, -9.693], [-3.117, 1.809, -9.693], [-6.204, 1.824, -9.643], [-4.628, -0.925, -9.643], [-1.586, 4.465, -9.642], [-4.658, 4.478, -9.608], [-1.56, -0.887, -7.809], [-6.218, -3.601, -7.81], [-3.092, 1.791, -7.81], [-4.667, -0.874, -7.782], [-6.228, 1.771, -7.782], [-1.527, 4.475, -7.782], [-4.658, 4.481, -7.722], [-3.101, 0.007, -7.169], [-3.103, 5.382, -7.171], [-4.664, -2.692, -7.172], [-0.01, -0.003, -7.169], [-1.547, 2.679, -7.169], [-4.657, 2.683, -7.172], [-6.212, -0.002, -7.143], [-4.666, -2.688, -5.284], [-6.212, -0.002, -5.27], [-3.104, -0.001, -5.286], [-4.658, 2.68, -5.284], [-0.002, -0.0, -5.286], [-1.554, 2.686, -5.286], [-3.099, 5.382, -5.283], [-6.212, -3.587, -4.67], [-1.554, 4.48, -4.67], [-4.658, -0.898, -4.67], [-6.213, 1.793, -4.67], [-1.552, -0.898, -4.67], [-3.107, 1.791, -4.67], [-4.659, 4.482, -4.683], [-6.212, -3.586, -2.781], [-1.553, 4.483, -2.781], [-4.659, -0.897, -2.781], [-6.212, 1.793, -2.781], [-1.553, -0.897, -2.781], [-3.106, 1.793, -2.781], [-4.659, 4.483, -2.781], [-4.659, -2.69, -2.193], [-6.212, 0.0, -2.193], [-3.106, 0.0, -2.193], [-4.659, 2.69, -2.193], [0.0, 0.0, -2.193], [-1.553, 2.69, -2.193], [-3.106, 5.38, -2.193], [-4.659, -2.69, -0.294], [-6.212, 0.0, -0.294], [-3.106, 0.0, -0.294], [-4.659, 2.69, -0.294], [0.0, 0.0, -0.294], [-1.553, 2.69, -0.294], [-3.106, 5.38, -0.294], [-6.212, -3.586, 0.294], [-1.553, 4.483, 0.294], [-4.659, -0.897, 0.294], [-6.212, 1.793, 0.294], [-1.553, -0.897, 0.294], [-3.106, 1.793, 0.294], [-4.659, 4.483, 0.294], [-6.212, -3.586, 2.193], [-1.553, 4.483, 2.193], [-4.659, -0.897, 2.193], [-6.212, 1.793, 2.193], [-1.553, -0.897, 2.193], [-3.106, 1.793, 2.193], [-4.659, 4.483, 2.193], [-4.659, -2.69, 2.781], [-6.212, 0.0, 2.781], [-3.106, 0.0, 2.781], [-4.659, 2.69, 2.781], [0.0, 0.0, 2.781], [-1.553, 2.69, 2.781], [-3.106, 5.38, 2.781], [-4.657, -2.69, 4.684], [-6.212, 0.003, 4.684], [-3.105, -0.0, 4.687], [-4.659, 2.69, 4.685], [-0.001, 0.0, 4.687], [-1.555, 2.69, 4.684], [-3.106, 5.381, 4.687], [-6.212, -3.584, 5.263], [-1.552, 4.483, 5.263], [-4.661, -0.897, 5.263], [-6.212, 1.796, 5.267], [-1.553, -0.896, 5.271], [-3.108, 1.793, 5.266], [-4.658, 4.483, 5.267], [-6.211, -3.578, 7.17], [-1.547, 4.482, 7.17], [-4.664, -0.897, 7.17], [-3.112, 1.792, 7.181], [-4.653, 4.481, 7.181], [-6.211, 1.803, 7.182], [-1.553, -0.894, 7.191], [-6.212, 0.007, 7.745], [-1.556, 2.689, 7.745], [-4.654, -2.688, 7.745], [-3.094, 5.373, 7.747], [-3.119, -0.004, 7.747], [-6.21, -5.362, 7.748], [-4.658, 2.692, 7.756], [-6.209, 0.024, 9.659], [-4.642, -2.701, 9.659], [-1.574, 2.683, 9.659], [-3.071, 5.367, 9.665], [-0.007, 0.04, 9.666], [-3.136, -0.022, 9.665], [-4.659, 2.692, 9.705], [-1.555, -0.896, 10.241], [-6.232, 1.835, 10.306], [-4.617, 4.482, 10.309], [-3.13, 1.758, 10.308], [-1.503, 4.475, 10.315], [-4.693, -0.934, 10.318], [-6.23, -3.536, 10.316], [-4.652, 2.695, 12.65], [-6.202, -1.788, 12.793], [-4.062, 0.057, 12.79], [-5.675, -4.564, 12.791], [-2.662, 4.523, 12.793], [-1.985, 1.809, 12.8], [-3.66, -2.622, 12.799], [-6.752, 0.83, 12.802], [-1.544, -0.888, 12.93], [-5.166, 1.214, 14.92], [-3.113, 2.99, 14.923], [-5.679, 3.881, 14.922], [-0.5, 2.09, 15.002], [-4.654, -1.475, 14.999], [-1.041, 4.779, 14.999], [-2.586, 0.324, 15.025], [-3.633, 5.672, 15.024], [-1.529, 7.47, 15.027], [-4.65, 2.694, 17.227], [-6.711, 0.894, 17.236], [-4.142, 0.011, 17.237], [-2.581, 4.476, 17.24], [-6.203, -1.789, 17.24], [-3.626, -2.692, 17.239], [-2.061, 1.809, 17.246], [-5.676, -4.474, 17.245], [-1.545, -0.892, 17.249], [-5.676, 3.888, 19.493], [-1.541, 7.47, 19.49], [-5.168, 1.205, 19.482], [-3.621, 5.676, 19.485], [-1.029, 4.788, 19.478], [-4.649, -1.488, 19.478], [-3.105, 2.999, 19.493], [-0.505, 2.1, 19.494], [-2.588, 0.306, 19.491], [-4.648, 2.673, 21.74], [-6.703, 0.885, 21.736], [-4.152, -0.004, 21.737], [-2.564, 4.496, 21.738], [-6.198, -1.768, 21.736], [-3.63, -2.678, 21.738], [-2.059, 1.801, 21.706], [-5.68, -4.484, 21.706], [-1.548, -0.896, 21.702]]}, "structure_relaxed_in_r2scan": {"lattice_angstrom": [[-1.553, 8.069, 0.0], [-6.212, -5.38, 0.0], [0.508, -0.141, 38.535]], "species": ["Re", "Re", "Re", "Re", "Re", "Re", "Re", "Re", "Re", "Re", "Re", "Re", "Re", "Re", "Re", "Re", "Re", "Re", "N", "N", "N", "N", "N", "N", "N", "Al", "Al", "Al", "Al", "Al", "Al", "Al", "N", "N", "N", "N", "N", "N", "N", "Al", "Al", "Al", "Al", "Al", "Al", "Al", "N", "N", "N", "N", "N", "N", "N", "Al", "Al", "Al", "Al", "Al", "Al", "Al", "N", "N", "N", "N", "N", "N", "N", "Al", "Al", "Al", "Al", "Al", "Al", "Al", "N", "N", "N", "N", "N", "N", "N", "Al", "Al", "Al", "Al", "Al", "Al", "Al", "N", "N", "N", "N", "N", "N", "N", "Al", "Al", "Al", "Al", "Al", "Al", "Al", "N", "N", "N", "N", "N", "N", "N", "Al", "Al", "Al", "Al", "Al", "Al", "Al", "N", "N", "N", "N", "N", "N", "N", "Al", "Al", "Al", "Al", "Al", "Al", "Al", "N", "N", "N", "N", "N", "N", "N", "Al", "Al", "Al", "Al", "Al", "Al", "Al", "Re", "Re", "Re", "Re", "Re", "Re", "Re", "Re", "Re", "Re", "Re", "Re", "Re", "Re", "Re", "Re", "Re", "Re", "Re", "Re", "Re", "Re", "Re", "Re", "Re", "Re", "Re", "Re", "Re", "Re", "Re", "Re", "Re", "Re", "Re", "Re", "Re", "Re", "Re", "Re", "Re", "Re", "Re", "Re", "Re"], "cartesian_positions_angstrom": [[-0.996, 2.235, -14.559], [-3.102, 0.455, -14.549], [-0.489, -0.458, -14.562], [-4.622, -4.041, -14.515], [-2.556, -2.27, -14.537], [-3.582, 3.144, -14.52], [-1.513, 4.925, -14.499], [-5.128, -1.352, -14.462], [-5.642, 1.347, -14.458], [-6.15, -4.536, -12.399], [-2.192, -0.651, -12.488], [-2.412, 2.04, -12.413], [-4.979, 2.863, -12.298], [-3.136, 4.816, -12.318], [-4.237, -2.624, -12.285], [-7.138, 1.006, -12.374], [-4.644, 0.138, -12.189], [-6.746, -1.684, -12.407], [-6.17, 0.029, -10.348], [-3.139, -0.008, -10.328], [-1.56, 8.098, -10.221], [-1.566, 2.68, -10.266], [-3.09, 5.34, -10.185], [-4.698, 2.699, -10.152], [-4.622, -2.684, -10.154], [-1.553, -0.909, -9.694], [-6.204, -3.571, -9.662], [-3.132, 1.803, -9.668], [-6.229, 1.825, -9.65], [-4.646, -0.92, -9.634], [-1.542, 4.472, -9.701], [-4.647, 4.476, -9.627], [-1.564, -0.89, -7.782], [-6.213, -3.575, -7.753], [-3.104, 1.789, -7.765], [-4.661, -0.881, -7.75], [-6.229, 1.786, -7.75], [-1.529, 4.486, -7.783], [-4.653, 4.482, -7.72], [-3.102, 0.004, -7.164], [-3.096, 5.382, -7.186], [-4.656, -2.688, -7.166], [-0.012, 0.008, -7.178], [-1.552, 2.695, -7.177], [-4.664, 2.685, -7.172], [-6.213, 0.004, -7.155], [-4.66, -2.685, -5.265], [-6.212, 0.0, -5.263], [-3.105, 0.0, -5.268], [-4.66, 2.686, -5.269], [-0.003, 0.003, -5.273], [-1.557, 2.695, -5.273], [-3.098, 5.384, -5.277], [-6.214, -3.583, -4.684], [-1.553, 4.485, -4.678], [-4.659, -0.896, -4.677], [-6.214, 1.796, -4.68], [-1.551, -0.896, -4.68], [-3.106, 1.795, -4.68], [-4.656, 4.485, -4.689], [-6.212, -3.586, -2.781], [-1.553, 4.483, -2.781], [-4.659, -0.897, -2.781], [-6.212, 1.793, -2.781], [-1.553, -0.897, -2.781], [-3.106, 1.793, -2.781], [-4.659, 4.483, -2.781], [-4.659, -2.69, -2.193], [-6.212, 0.0, -2.193], [-3.106, 0.0, -2.193], [-4.659, 2.69, -2.193], [0.0, 0.0, -2.193], [-1.553, 2.69, -2.193], [-3.106, 5.38, -2.193], [-4.659, -2.69, -0.294], [-6.212, 0.0, -0.294], [-3.106, 0.0, -0.294], [-4.659, 2.69, -0.294], [0.0, 0.0, -0.294], [-1.553, 2.69, -0.294], [-3.106, 5.38, -0.294], [-6.212, -3.586, 0.294], [-1.553, 4.483, 0.294], [-4.659, -0.897, 0.294], [-6.212, 1.793, 0.294], [-1.553, -0.897, 0.294], [-3.106, 1.793, 0.294], [-4.659, 4.483, 0.294], [-6.212, -3.586, 2.193], [-1.553, 4.483, 2.193], [-4.659, -0.897, 2.193], [-6.212, 1.793, 2.193], [-1.553, -0.897, 2.193], [-3.106, 1.793, 2.193], [-4.659, 4.483, 2.193], [-4.659, -2.69, 2.781], [-6.212, 0.0, 2.781], [-3.106, 0.0, 2.781], [-4.659, 2.69, 2.781], [0.0, 0.0, 2.781], [-1.553, 2.69, 2.781], [-3.106, 5.38, 2.781], [-4.657, -2.689, 4.68], [-6.213, 0.001, 4.68], [-3.106, -0.001, 4.683], [-4.659, 2.69, 4.681], [-0.002, -0.0, 4.683], [-1.553, 2.689, 4.68], [-3.105, 5.381, 4.683], [-6.21, -3.585, 5.266], [-1.552, 4.482, 5.268], [-4.661, -0.896, 5.269], [-6.212, 1.794, 5.269], [-1.554, -0.896, 5.276], [-3.107, 1.793, 5.269], [-4.657, 4.483, 5.269], [-6.21, -3.578, 7.163], [-1.547, 4.48, 7.167], [-4.668, -0.898, 7.169], [-3.11, 1.79, 7.169], [-4.655, 4.481, 7.17], [-6.212, 1.796, 7.171], [-1.555, -0.896, 7.183], [-6.216, 0.006, 7.766], [-1.556, 2.685, 7.756], [-4.653, -2.691, 7.758], [-3.097, 5.371, 7.761], [-3.121, -0.002, 7.762], [-6.209, -5.366, 7.755], [-4.658, 2.69, 7.76], [-6.218, 0.017, 9.677], [-4.646, -2.697, 9.662], [-1.562, 2.68, 9.656], [-3.085, 5.367, 9.66], [0.002, 0.025, 9.651], [-3.132, -0.008, 9.664], [-4.658, 2.691, 9.672], [-1.552, -0.893, 10.26], [-6.22, 1.83, 10.293], [-4.629, 4.474, 10.296], [-3.124, 1.78, 10.295], [-1.529, 4.468, 10.303], [-4.682, -0.92, 10.296], [-6.22, -3.561, 10.294], [-4.647, 2.656, 12.75], [-6.208, -1.795, 12.831], [-4.069, 0.002, 12.873], [-5.666, -4.543, 12.845], [-2.649, 4.47, 12.847], [-2.002, 1.77, 12.846], [-3.653, -2.679, 12.853], [-6.729, 0.852, 12.879], [-1.534, -0.922, 12.914], [-5.163, 1.188, 14.968], [-3.091, 2.962, 14.953], [-5.666, 3.863, 14.962], [-0.475, 2.078, 14.978], [-4.657, -1.491, 14.988], [-1.036, 4.744, 14.985], [-2.558, 0.292, 15.009], [-3.624, 5.661, 15.011], [-1.528, 7.45, 15.003], [-4.632, 2.691, 17.286], [-6.704, 0.899, 17.282], [-4.123, 0.004, 17.294], [-2.568, 4.49, 17.295], [-6.196, -1.783, 17.296], [-3.612, -2.687, 17.292], [-2.049, 1.803, 17.291], [-5.67, -4.479, 17.289], [-1.532, -0.891, 17.296], [-5.677, 3.864, 19.504], [-1.534, 7.442, 19.509], [-5.162, 1.186, 19.504], [-3.61, 5.661, 19.497], [-1.011, 4.771, 19.5], [-4.648, -1.516, 19.505], [-3.089, 2.982, 19.501], [-0.494, 2.076, 19.504], [-2.576, 0.289, 19.501], [-4.62, 2.699, 21.755], [-6.693, 0.905, 21.758], [-4.122, 0.014, 21.735], [-2.566, 4.507, 21.739], [-6.186, -1.773, 21.758], [-3.617, -2.674, 21.75], [-2.035, 1.808, 21.742], [-5.657, -4.473, 21.734], [-1.535, -0.883, 21.741]]}}, {"contact_face": "(0001)", "contact_strains_percent": [-2.5, -2.5], "area_angstrom2": 25.1, "formula": "Al27N27Re24", "electron_barrier_eV": 3.11, "hole_barrier_eV": 2.5, "interface_energy_J_per_m2": 3.22, "rough_electron_barrier_at_the_opposite_face_eV": 2.32, "k_mesh": [6, 6, 1], "largest_force_eV_per_angstrom": 0.273, "relaxation_settled": true, "thickest_mixed_layer_angstrom": 0.0, "contact_atoms": 24, "contact_atoms_over_3.6_angstrom_from_the_semiconductors": 16, "structure_from_the_learned_potential": {"lattice_angstrom": [[0.0, 5.38, 0.0], [-4.659, -2.69, 0.0], [0.007, -0.893, 36.285]], "species": ["Re", "Re", "Re", "Re", "Re", "Re", "Re", "Re", "N", "N", "N", "Al", "Al", "Al", "N", "N", "N", "Al", "Al", "Al", "N", "N", "N", "Al", "Al", "Al", "N", "N", "N", "Al", "Al", "Al", "N", "N", "N", "Al", "Al", "Al", "N", "N", "N", "Al", "Al", "Al", "N", "N", "N", "Al", "Al", "Al", "N", "N", "N", "Al", "Al", "Al", "N", "N", "N", "Al", "Al", "Al", "Re", "Re", "Re", "Re", "Re", "Re", "Re", "Re", "Re", "Re", "Re", "Re", "Re", "Re", "Re", "Re"], "cartesian_positions_angstrom": [[-0.0, 5.373, -14.469], [-2.338, 1.337, -14.39], [-2.323, -1.343, -14.386], [-4.653, -0.013, -14.382], [-3.084, 2.701, -12.249], [-0.811, 1.351, -12.244], [-3.106, -0.007, -12.22], [-0.78, 3.982, -12.232], [0.001, 5.374, -10.448], [-1.551, 2.686, -10.373], [-3.105, -0.005, -10.074], [-3.105, 1.775, -9.658], [-4.647, -0.895, -9.657], [-1.564, -0.894, -9.655], [-3.109, 1.822, -7.794], [-0.024, 1.773, -7.793], [-1.525, 4.47, -7.792], [-3.106, -0.002, -7.198], [-1.553, 2.688, -7.15], [-4.659, -2.691, -7.142], [-3.106, -0.001, -5.307], [-0.0, -0.001, -5.273], [-1.553, 2.688, -5.278], [0.003, 1.795, -4.667], [-1.557, 4.484, -4.667], [-3.106, 1.788, -4.667], [0.0, 1.793, -2.781], [-1.553, 4.483, -2.781], [-3.106, 1.793, -2.781], [-3.106, 0.0, -2.193], [0.0, 0.0, -2.193], [-1.553, 2.69, -2.193], [-3.106, 0.0, -0.294], [0.0, 0.0, -0.294], [-1.553, 2.69, -0.294], [0.0, 1.793, 0.294], [-1.553, 4.483, 0.294], [-3.106, 1.793, 0.294], [0.0, 1.793, 2.193], [-1.553, 4.483, 2.193], [-3.106, 1.793, 2.193], [-3.106, 0.0, 2.781], [0.0, 0.0, 2.781], [-1.553, 2.69, 2.781], [-3.108, -0.001, 4.685], [0.0, 0.002, 4.685], [-1.551, 2.689, 4.685], [-0.0, 1.794, 5.272], [-1.553, 4.484, 5.262], [-3.106, 1.794, 5.262], [-3.106, 1.795, 7.169], [-1.553, -0.895, 7.169], [-4.659, -0.895, 7.193], [-1.562, 2.697, 7.748], [-4.658, 2.682, 7.747], [-3.097, 0.008, 7.748], [-4.66, 2.676, 9.664], [-3.094, 0.009, 9.665], [-1.567, 2.698, 9.664], [-0.002, 1.794, 10.227], [-1.554, 4.484, 10.332], [-3.108, 1.794, 10.335], [-2.332, 0.443, 12.801], [-2.312, 3.132, 12.802], [-4.654, 1.803, 12.802], [-4.651, -0.895, 12.928], [-3.102, 1.794, 15.032], [-0.774, 3.152, 15.058], [-0.783, 0.442, 15.058], [-3.091, -0.901, 15.055], [-4.651, -0.898, 17.3], [-2.326, 0.448, 17.32], [-4.651, 1.793, 17.334], [-2.325, 3.137, 17.318], [-0.773, 3.132, 19.577], [-3.093, 1.795, 19.586], [-0.775, 0.455, 19.579], [-3.102, -0.897, 19.595]]}, "structure_relaxed_in_r2scan": {"lattice_angstrom": [[0.0, 5.38, 0.0], [-4.659, -2.69, 0.0], [-0.086, -0.796, 36.377]], "species": ["Re", "Re", "Re", "Re", "Re", "Re", "Re", "Re", "N", "N", "N", "Al", "Al", "Al", "N", "N", "N", "Al", "Al", "Al", "N", "N", "N", "Al", "Al", "Al", "N", "N", "N", "Al", "Al", "Al", "N", "N", "N", "Al", "Al", "Al", "N", "N", "N", "Al", "Al", "Al", "N", "N", "N", "Al", "Al", "Al", "N", "N", "N", "Al", "Al", "Al", "N", "N", "N", "Al", "Al", "Al", "Re", "Re", "Re", "Re", "Re", "Re", "Re", "Re", "Re", "Re", "Re", "Re", "Re", "Re", "Re", "Re"], "cartesian_positions_angstrom": [[0.008, 5.33, -14.443], [-2.332, 1.295, -14.428], [-2.317, -1.379, -14.402], [-4.645, -0.045, -14.404], [-3.076, 2.648, -12.335], [-0.789, 1.288, -12.357], [-3.099, -0.043, -12.249], [-0.796, 3.922, -12.228], [-0.007, 5.364, -10.378], [-1.549, 2.711, -10.279], [-3.106, -0.003, -10.07], [-3.104, 1.786, -9.666], [-4.654, -0.896, -9.673], [-1.565, -0.886, -9.634], [-3.113, 1.817, -7.763], [-0.016, 1.776, -7.765], [-1.531, 4.478, -7.743], [-3.108, 0.002, -7.203], [-1.553, 2.687, -7.162], [-4.657, -2.687, -7.146], [-3.108, 0.001, -5.29], [0.002, 0.001, -5.257], [-1.553, 2.689, -5.267], [0.003, 1.796, -4.678], [-1.558, 4.485, -4.681], [-3.104, 1.789, -4.679], [0.0, 1.793, -2.781], [-1.553, 4.483, -2.781], [-3.106, 1.793, -2.781], [-3.106, 0.0, -2.193], [0.0, 0.0, -2.193], [-1.553, 2.69, -2.193], [-3.106, 0.0, -0.294], [0.0, 0.0, -0.294], [-1.553, 2.69, -0.294], [0.0, 1.793, 0.294], [-1.553, 4.483, 0.294], [-3.106, 1.793, 0.294], [0.0, 1.793, 2.193], [-1.553, 4.483, 2.193], [-3.106, 1.793, 2.193], [-3.106, 0.0, 2.781], [0.0, 0.0, 2.781], [-1.553, 2.69, 2.781], [-3.107, -0.002, 4.676], [0.001, 0.002, 4.676], [-1.549, 2.688, 4.677], [0.002, 1.793, 5.282], [-1.551, 4.482, 5.269], [-3.104, 1.792, 5.268], [-3.103, 1.792, 7.159], [-1.55, -0.898, 7.161], [-4.654, -0.898, 7.186], [-1.558, 2.692, 7.769], [-4.656, 2.678, 7.77], [-3.093, 0.006, 7.771], [-4.656, 2.674, 9.671], [-3.091, 0.007, 9.674], [-1.556, 2.692, 9.669], [0.009, 1.787, 10.27], [-1.552, 4.479, 10.321], [-3.101, 1.797, 10.317], [-2.43, 0.473, 12.878], [-2.392, 3.181, 12.873], [-4.735, 1.862, 12.871], [-4.752, -0.851, 12.95], [-3.188, 1.83, 15.028], [-0.855, 3.188, 15.048], [-0.873, 0.486, 15.043], [-3.192, -0.869, 15.045], [-4.742, -0.847, 17.403], [-2.411, 0.498, 17.41], [-4.737, 1.844, 17.416], [-2.408, 3.185, 17.417], [-0.857, 3.182, 19.578], [-3.188, 1.842, 19.589], [-0.857, 0.495, 19.589], [-3.186, -0.85, 19.583]]}}, {"contact_face": "(10-10)", "contact_strains_percent": [4.4, -2.5], "area_angstrom2": 25.1, "formula": "Al27N27Re23", "electron_barrier_eV": 2.83, "hole_barrier_eV": 2.78, "interface_energy_J_per_m2": 3.06, "rough_electron_barrier_at_the_opposite_face_eV": 3.06, "k_mesh": [6, 6, 1], "largest_force_eV_per_angstrom": 0.16, "relaxation_settled": true, "thickest_mixed_layer_angstrom": 0.0, "contact_atoms": 23, "contact_atoms_over_3.6_angstrom_from_the_semiconductors": 16, "structure_from_the_learned_potential": {"lattice_angstrom": [[0.0, 5.38, 0.0], [-4.659, -2.69, 0.0], [1.238, -1.986, 36.762]], "species": ["Re", "Re", "Re", "Re", "Re", "Re", "Re", "N", "N", "N", "Al", "Al", "Al", "N", "N", "N", "Al", "Al", "Al", "N", "N", "N", "Al", "Al", "Al", "N", "N", "N", "Al", "Al", "Al", "N", "N", "N", "Al", "Al", "Al", "N", "N", "N", "Al", "Al", "Al", "N", "N", "N", "Al", "Al", "Al", "N", "N", "N", "Al", "Al", "Al", "N", "N", "N", "Al", "Al", "Al", "Re", "Re", "Re", "Re", "Re", "Re", "Re", "Re", "Re", "Re", "Re", "Re", "Re", "Re", "Re", "Re"], "cartesian_positions_angstrom": [[-0.234, 5.238, -14.952], [-2.504, 3.926, -14.849], [-2.571, 1.246, -14.128], [-0.2, 2.515, -14.129], [-4.278, -2.474, -12.432], [-1.804, 2.858, -12.201], [-3.082, -0.317, -12.199], [-0.007, 5.371, -10.315], [-1.546, 2.683, -10.203], [-3.105, 0.002, -10.204], [-0.002, 1.762, -9.667], [-3.13, 1.8, -9.667], [-1.529, 4.492, -9.66], [-0.002, 1.783, -7.785], [-3.114, 1.794, -7.785], [-1.545, -0.894, -7.781], [-1.555, 2.687, -7.173], [-3.108, -0.002, -7.173], [0.001, -0.001, -7.155], [-3.106, -0.002, -5.285], [0.0, -0.001, -5.275], [-1.553, 2.688, -5.284], [0.0, 1.793, -4.674], [-1.554, 4.481, -4.674], [-3.105, 1.791, -4.674], [0.0, 1.793, -2.781], [-1.553, 4.483, -2.781], [-3.106, 1.793, -2.781], [-3.106, 0.0, -2.193], [0.0, 0.0, -2.193], [-1.553, 2.69, -2.193], [-3.106, 0.0, -0.294], [0.0, 0.0, -0.294], [-1.553, 2.69, -0.294], [0.0, 1.793, 0.294], [-1.553, 4.483, 0.294], [-3.106, 1.793, 0.294], [0.0, 1.793, 2.193], [-1.553, 4.483, 2.193], [-3.106, 1.793, 2.193], [-3.106, 0.0, 2.781], [0.0, 0.0, 2.781], [-1.553, 2.69, 2.781], [-3.106, 0.001, 4.685], [0.001, 0.0, 4.693], [-1.552, 2.69, 4.685], [0.0, 1.797, 5.264], [-1.556, 4.482, 5.26], [-3.103, 1.792, 5.263], [-1.558, -0.898, 7.172], [-4.657, -0.89, 7.182], [-3.1, 1.792, 7.181], [-0.005, -0.002, 7.723], [-3.101, 0.001, 7.75], [-1.551, 2.696, 7.749], [-0.003, -0.002, 9.617], [-3.089, -0.005, 9.692], [-1.552, 2.71, 9.69], [-3.124, 1.832, 10.238], [-4.638, -0.929, 10.234], [-1.517, -0.874, 10.371], [-1.386, 2.082, 12.459], [-3.537, 0.431, 12.453], [-3.699, -2.148, 13.085], [-1.286, -0.752, 13.118], [-0.152, 2.603, 14.726], [-2.468, 1.233, 14.726], [-2.481, -1.45, 15.463], [-0.136, -0.095, 15.511], [-3.639, 0.575, 17.11], [-1.31, 1.92, 17.11], [-1.32, -0.765, 17.888], [-3.633, -2.129, 17.89], [-0.164, 2.578, 19.462], [-2.464, 1.254, 19.516], [-2.483, -1.429, 20.266], [-0.136, -0.117, 20.265]]}, "structure_relaxed_in_r2scan": {"lattice_angstrom": [[0.0, 5.38, 0.0], [-4.659, -2.69, 0.0], [1.172, -2.033, 36.837]], "species": ["Re", "Re", "Re", "Re", "Re", "Re", "Re", "N", "N", "N", "Al", "Al", "Al", "N", "N", "N", "Al", "Al", "Al", "N", "N", "N", "Al", "Al", "Al", "N", "N", "N", "Al", "Al", "Al", "N", "N", "N", "Al", "Al", "Al", "N", "N", "N", "Al", "Al", "Al", "N", "N", "N", "Al", "Al", "Al", "N", "N", "N", "Al", "Al", "Al", "N", "N", "N", "Al", "Al", "Al", "Re", "Re", "Re", "Re", "Re", "Re", "Re", "Re", "Re", "Re", "Re", "Re", "Re", "Re", "Re", "Re"], "cartesian_positions_angstrom": [[-0.166, 5.314, -14.95], [-2.526, 3.928, -14.792], [-2.354, 1.214, -14.099], [-0.134, 2.753, -14.088], [-4.261, -2.492, -12.401], [-1.811, 2.85, -12.189], [-3.098, -0.291, -12.202], [-0.006, 5.374, -10.277], [-1.56, 2.687, -10.174], [-3.111, -0.009, -10.176], [-0.01, 1.767, -9.669], [-3.132, 1.792, -9.668], [-1.534, 4.494, -9.66], [-0.006, 1.783, -7.758], [-3.116, 1.791, -7.758], [-1.546, -0.894, -7.754], [-1.557, 2.686, -7.179], [-3.11, -0.004, -7.179], [-0.001, -0.002, -7.159], [-3.108, -0.002, -5.272], [-0.001, -0.002, -5.261], [-1.555, 2.688, -5.272], [-0.002, 1.793, -4.684], [-1.556, 4.481, -4.684], [-3.106, 1.79, -4.684], [0.0, 1.793, -2.781], [-1.553, 4.483, -2.781], [-3.106, 1.793, -2.781], [-3.106, 0.0, -2.193], [0.0, 0.0, -2.193], [-1.553, 2.69, -2.193], [-3.106, 0.0, -0.294], [0.0, 0.0, -0.294], [-1.553, 2.69, -0.294], [0.0, 1.793, 0.294], [-1.553, 4.483, 0.294], [-3.106, 1.793, 0.294], [0.0, 1.793, 2.193], [-1.553, 4.483, 2.193], [-3.106, 1.793, 2.193], [-3.106, 0.0, 2.781], [0.0, 0.0, 2.781], [-1.553, 2.69, 2.781], [-3.105, 0.0, 4.678], [0.003, 0.001, 4.68], [-1.551, 2.688, 4.678], [0.002, 1.794, 5.271], [-1.551, 4.483, 5.264], [-3.103, 1.792, 5.271], [-1.549, -0.897, 7.156], [-4.657, -0.893, 7.172], [-3.1, 1.791, 7.172], [-0.002, -0.003, 7.757], [-3.094, -0.006, 7.759], [-1.551, 2.699, 7.76], [0.006, 0.0, 9.645], [-3.078, -0.019, 9.662], [-1.552, 2.718, 9.665], [-3.104, 1.803, 10.242], [-4.644, -0.904, 10.24], [-1.516, -0.878, 10.385], [-1.346, 2.096, 12.527], [-3.522, 0.484, 12.528], [-3.725, -2.161, 13.229], [-1.316, -0.754, 13.204], [-0.158, 2.538, 14.808], [-2.526, 1.286, 14.812], [-2.491, -1.407, 15.576], [-0.146, -0.117, 15.634], [-3.645, 0.559, 17.198], [-1.347, 1.954, 17.2], [-1.325, -0.787, 17.987], [-3.661, -2.112, 17.977], [-0.178, 2.59, 19.578], [-2.458, 1.233, 19.586], [-2.513, -1.449, 20.367], [-0.178, -0.089, 20.364]]}}], "run_times": ["structure search with the learned potential PET-MAD, 3 runs (77 to 189 atoms): 395 to 747 s each on 16 vCPUs (AMD EPYC, Intel Xeon).", "r²SCAN relaxation in our DFT code, 3 runs (77 to 189 atoms): 166 to 355 s each on 16 vCPUs (AMD EPYC).", "r²SCAN single point in our DFT code (189 atoms): 1,130 s on 16 vCPUs (Intel Xeon).", "r²SCAN single point in our DFT code, 2 runs (77 to 78 atoms): 66 to 115 s each on 16 vCPUs (Intel Xeon)."]}